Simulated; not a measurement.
{"formula": "Y2Ag2Se3S", "space_group": "Cm", "property": "dielectric response", "method": {"name": "r²SCAN perturbation theory, at 0 K", "program": "dft", "known_error": "In our tests against measurements, in r²SCAN, electronic permittivities over 5, in transition metals' compounds, were typically 16% too high (12 crystals), and static ones under 20 in those compounds were 13% off (10, mostly measured at room temperature)."}, "notes": ["In our tests on crystals that have gaps under 1.5 eV and no Pb or Bi, the electronic permittivity was up to 40% off.", "The indices and the reflectance, at normal incidence, hold well below the gap and above the vibrations, and the polarisability is by Clausius and Mossotti's relation. A single permittivity is a mean over directions, and the single index and the reflectance follow from the mean electronic permittivity. The principal indices are listed lowest first, and the birefringence is their spread.", "Tensors have x along a and y in the plane of a and b, and a Born tensor is that of the atom at its site's listed position, with a row for each direction of the field. An element's sites are numbered in the structure's order.", "The listed frequencies are harmonic, at Γ and transverse, with each degenerate set given once. Stability away from Γ wasn't calculated.", "The static permittivity is for a cell that keeps its shape, so it leaves out any part from a piezoelectric strain.", "The remaining notes are on the crystal's structure and ground state.", "r²SCAN puts Cu's and Ag's filled d levels too high, so such a compound's gap is typically 0.6 to 1.1 eV too narrow, and can close."], "caution": "Some of these results are doubtful; see the notes after them.", "values": {"static_permittivity": 17.2, "electronic_permittivity": 7.64, "ionic_permittivity": 9.52, "refractive_index": 2.76, "principal_refractive_indices": [2.684, 2.791, 2.817], "birefringence": 0.133, "reflectance_below_the_gap": 0.22, "electronic_polarisability_Å3_per_formula_unit": 31.5, "static_permittivity_tensor": [[17.3, 0, 0.3], [0, 17.4, 0], [0.3, 0, 16.8]], "electronic_permittivity_tensor": [[7.79, 0, -0.01], [0, 7.93, 0], [-0.01, 0, 7.21]], "born_charges_e": [{"site": "Ag", "mean": 1.01, "tensor": [[1.1, -0.09, 0.02], [0.09, 1.1, 0.01], [0.02, 0, 0.83]]}, {"site": "Y1", "mean": 4.31, "tensor": [[4.03, 0, -0.01], [0, 4.49, 0], [-0.05, 0, 4.42]]}, {"site": "Y2", "mean": 4.27, "tensor": [[4.34, 0, -0.04], [0, 4.07, 0], [-0.08, 0, 4.42]]}, {"site": "Se1", "mean": -2.59, "tensor": [[-3.4, 0, 0.15], [0, -1.86, 0], [0.07, 0, -2.5]]}, {"site": "Se2", "mean": -2.61, "tensor": [[-1.75, 0, 0.01], [-0.03, -3.46, 0.15], [0.01, 0.07, -2.64]]}, {"site": "S", "mean": -2.79, "tensor": [[-3.67, 0, -0.17], [0, -1.97, 0], [-0.01, 0, -2.73]]}], "infrared_active_frequencies_cm-1": [36, 61, 63, 69, 78, 81, 85, 112, 140, 141, 146, 150, 155, 167, 168, 171, 178, 189, 208, 218, 267], "permittivity_that_each_adds": [0.01, 0.11, 0.23, 0.01, 0.02, 0.01, 0.02, 0.01, 1.92, 0.51, 1.61, 1.38, 0.93, 0.05, 0.23, 0.14, 0.91, 0.56, 0.0, 0.43, 0.44], "other_optical_frequencies_cm-1": [], "highest_polar_longitudinal_frequency_cm-1": 300}, "structure": {"cell": {"a": 9.388, "b": 9.634, "c": 4.229, "beta": 90.67}, "sites": [["Ag", "4b", 0, 0.249, 0], ["Y", "2a", 0.2373, 0, 0.7561], ["Y", "2a", 0.7524, 0, 0.2], ["Se", "2a", 0.4467, 0, 0.2575], ["Se", "4b", 0.248, 0.2977, 0.7051], ["S", "2a", 0.0462, 0, 0.2429]], "relaxed_in": "r²SCAN", "starting_structure": "a calculated one from the Open Quantum Materials Database"}, "ground_state": {"method": "r²SCAN", "program": "dft", "energy_above_hull_meV_per_atom": 11, "magnetic_order": "none"}, "notes_on_the_results": {"notes": ["The k-mesh may be coarse for the vibrations. It wasn't refined further, since a small error in their forces would change the static permittivity by under 4%.", "The least direct gap is only 1.34 eV in r²SCAN, whose gaps are usually too narrow, so the electronic permittivity and the figures that grow with it may be too large. In our tests r²SCAN's ε∞ was 7% above measurement in GaAs, but 29% in Cu₂O, whose band edge has d states.", "Of the 9.52 that the ions add to the mean permittivity, 1.92 comes from the vibration at 140 cm⁻¹ (kinetic energy 54% Se and 38% Y), 1.61 from that at 146 cm⁻¹ (62% Se, 19% Y and 18% Ag) and 1.38 from that at 150 cm⁻¹ (73% Se, 12% Ag and 11% Y). The lowest vibration that adds 0.1 or more is at 61 cm⁻¹ (56% Ag, 22% Y and 22% Se), and adds 0.11. The polar vibrations' mean frequency, weighted by what each adds and taken over inverse squares, is 142 cm⁻¹.", "The lowest optical vibration's kinetic energy is 90% Ag, and the highest one's 87% S."]}, "run_times": {"this_property": ["r²SCAN DFPT Γ-point phonons, permittivity and Born charges with their ground state (8 atoms, 135 k-points, further k-points of its own for the field's response): 48 s on 16 vCPUs (AMD EPYC)."]}}